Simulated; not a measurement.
{"formula": "GaAlSb2", "space_group": "P-4m2", "property": "core-level binding energy in X-ray photoemission", "of": {"line": "Sb 3d5/2"}, "method": {"name": "HSE06 without the valence electrons' spin–orbit coupling, with a core electron taken out of one atom in a supercell of 32 atoms, and the valence electrons relaxed (ΔSCF)", "program": "dft", "known_error": "In our tests without moments, this calculation in HSE06 put 15 measured lines of elements past Ti too low by 0.4 to 2.8 eV, so only differences between one element's crystals should be set against measurements."}, "notes": ["The hole leaves the supercell charged. The DFT code adds 0.17 eV for its periodic images, with the electrons' permittivity of 12.4 that it gives in r²SCAN.", "Counted from the valence band's top, an energy tells as much of that top as of the atom's charge, and a spectrum that is counted from the Fermi level would lie higher.", "If the valence band's top is mainly of the p states of Sb, spin–orbit coupling would raise it, and the energy with it, by tenths of an eV.", "The energies are the calculation's own, with no measured line to set their scale. In the supercell, the DFT code's search for a lower state of the electrons was off. Satellites, vibrations and surfaces are left out.", "The remaining notes are on the crystal's structure and ground state.", "Without spin–orbit coupling, a narrow gap in r²SCAN+rVV10 of a compound of Sb, Te, Hg or Tl can be too wide as well as too narrow.", "With spin–orbit coupling a gap in r²SCAN+rVV10 is usually too narrow, so it needn't be nearer the real one than the gap without."], "structure": {"cell": {"a": 4.338, "c": 6.129}, "sites": [["Ga", "1a", 0, 0, 0], ["Al", "1c", 0.5, 0.5, 0.5], ["Sb", "2g", 0, 0.5, 0.2487]], "relaxed_in": "r²SCAN+rVV10", "starting_structure": "an ordered model of a disordered alloy, made by putting other elements into a structure from the Materials Project or the Crystallography Open Database and relaxing it with the learned potential PET-OMat"}, "values": {"binding_energy_from_the_valence_band_top_eV": 524.77, "counted_from": "the valence band's top"}, "ground_state": {"method": "r²SCAN+rVV10", "program": "dft", "energy_above_hull_meV_per_atom": 4, "magnetic_order": "none"}, "notes_on_the_results": {"notes": ["The same calculation in plain r²SCAN gives 527.52 eV. Part of that difference is the core's own, and alike in all of the element's crystals."]}, "run_times": {"this_property": ["HSE06 single point (4 atoms, 64 k-points): 9 s on 16 vCPUs (AMD EPYC).", "r²SCAN DFPT permittivity and Born charges with their ground state (4 atoms, 256 k-points, 2,048-point k-mesh for the density and further k-points of its own for the field's response): 1.7 min on 4 vCPUs (AMD EPYC).", "pydefect, image-charge correction: 3 s on 4 vCPUs (AMD EPYC).", "HSE06 ΔSCF core-level binding energy from a ground state and a spin-polarised core-hole run (32 atoms, 2×2×2 k-mesh): 8.9 min on 32 vCPUs (AMD EPYC).", "r²SCAN+rVV10 single point (4 atoms, 64 k-points): 5 s on 4 vCPUs (AMD EPYC).", "r²SCAN single point (4 atoms, 64 k-points): 5 s on 4 vCPUs (AMD EPYC).", "r²SCAN ΔSCF core-level binding energy from a ground state and a spin-polarised core-hole run (32 atoms, 2×2×2 k-mesh): 33 s on 16 vCPUs (AMD EPYC).", "Together these used 5.0 vCPU-hours."]}}